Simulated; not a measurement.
{"film": "amorphous In–Ga–Zn oxide (In:Ga:Zn = 1:2:1)", "defect": "an oxygen vacancy", "method": "Plane-wave PAW DFT in VASP 6.6.1, with the potentials In_d, Ga_d_GW, Zn, O and H, at 450 eV, in a periodic amorphous cell of about 72 metal atoms, made self-consistent at the one k-point (¼, ¼, ¼). Each run begins with a rough one in PBEsol, which in a charged cell gives a BRMIX warning, as it starts from neutral atoms. Every run is a single point at a structure that r²SCAN relaxed in our DFT code, in a cell that a learned potential had quenched. A defect's structure is a minimum from a search about one site. It needn't be the lowest there, nor its charge the stable one. The cell has one defect for about 100 O, and a uniform background cancels any charge. Its O are matched to the perfect film's by the least movement, which also names any vacant site, and a distance from the defect is from the nearest of that site and its H. r²SCAN and LAK are meta-GGAs, and HSE06 is a screened hybrid. A quadrupole coupling, as NMR sees it, is C_Q = eQV_zz/h, where V_zz is the largest principal value in size of the electric field gradient at the nucleus, with the atoms at rest and no spin. η is that tensor's asymmetry, from 0 to 1, and near 1 the sign of C_Q means little. Q is 2.85783 for ²H, −25.58 for ¹⁷O, 772 for ¹¹⁵In, 107 for ⁷¹Ga and 122 for ⁶⁷Zn, in mb (Pyykkö, Mol. Phys. 116, 1328, 2018), the last good to 8%. The cores are frozen, so their polarisation is left out. The atoms described are any H, any hydroxyl's O, the nearest metal to any H on metal and, where electrons are trapped, the nearby metal or pair of metals whose spheres gain most s electrons in r²SCAN. Beside an H, those must also match the metals that hold the electrons in our DFT code. If that leaves no O or no metal, the most changed one is added, which is that within 4 Å whose 1s level the defect moves most, up or down. In, Ga and Zn count as bonded to O within 2.65, 2.35 and 2.5 Å, and to H within 2.45, 2.2 and 2.25, and H to O within 1.3.", "film's_making": "The film is modelled by 8 cubic, periodic and stoichiometric cells of 171 atoms, with no surface and no hydrogen of their own. A learned potential cooled each from a melt, at 10 K/ps from 1,900 to 700 K, at no pressure. r²SCAN relaxed the cells to zero pressure, though a cube keeps a shear stress of about 1 GPa, and aged them: it put a vacancy (neutral, and +2) or a proton at each O, or a hydride beside each metal atom, relaxed, undid that and relaxed again, and kept any form that was over 0.04 eV lower with no O–O or metal–metal bond. A wider search can still find lower ones. A sputtered or ALD film isn't made so, and its structure may differ.", "known_errors": "Against PySCF's r²SCAN with all electrons in 11 small molecules, the gradients at In, Ga and Zn were on average 10 to 12% too small with the usual potentials, and 2 to 4% with semicore ones, which free the next s and p shells. With either they were about 4% too small at O, and 3% too large at H. In four cells of amorphous InGaZnO₄, semicore potentials raised In's by 10%, Ga's by 9% and Zn's by 4%. No value here is corrected for that. In five defects' cells with the usual potentials, a cutoff of 600 eV or four k-points moved an element's in r²SCAN by under 1% on average. No larger cell was tried, and no second code has repeated a film.", "lab_check": "Against seven measured couplings of Zn, Ga and O in crystalline oxides and hydroxides, r²SCAN's median miss was 20%, which misses our bar of 15%, LAK's 20% and HSE06's 18%. r²SCAN's were 20 to 26% too small at three Ga, 43% at the one Zn, and up to 17% too large at three O. With semicore potentials, which we tried afterwards, its median miss was 18%. We found none at In or H, or in a film.", "series": "Quadrupole couplings: oxygen vacancies in amorphous In–Ga–Zn oxide (In:Ga:Zn = 1:2:1)", "cell": {"name": "cell 3, site 150", "atoms_with_no_defect": "In18 Ga36 Zn18 O99", "side_Å": 12.83, "film's_density_g/cm³": 5.66}, "charge": "0", "metals_about_the_vacant_site_in_the_perfect_film": "InGa2Zn", "atoms_within_4_Å_of_the_defect_or_described_below,_by_their_numbers_in_this_cell,_xyz_in_Å": "the vacant site: 0.00 0.00 0.00; Ga 53: -1.06 -0.90 0.73; In 17: 0.37 1.36 0.80; Zn 71: 1.44 -1.07 -0.65; O 120: -1.16 2.10 -0.84; O 152: -1.22 -2.36 -0.44; O 158: -2.71 0.02 0.59; O 148: 1.71 -2.15 0.92; O 95: 1.49 0.25 2.50; O 100: -0.77 -1.63 2.43; O 91: 2.97 0.06 -0.96; O 166: 1.02 -1.72 -2.45; O 150: 1.40 2.82 -0.39; Ga 19: -0.75 1.62 -2.64; Ga 21: 1.08 -1.56 2.63; O 136: -1.63 -0.05 -2.82; O 98: -0.76 2.38 2.22; Zn 66: 2.50 1.78 -1.63; In 9: -1.03 -2.15 -2.53; O 147: 1.02 1.44 -3.01; Zn 70: -3.03 1.74 -0.25", "about_this_form": ["The film doesn't go back once this defect is undone, so its changes include a lasting rearrangement."], "nuclei": [{"nucleus": "¹⁷O of atom 98", "is": "the most changed O within 4 Å", "neighbours_(and_how_many_O_each_metal_has)": "Ga at 1.85 Å (4 O), Zn at 1.95 Å (4 O), In at 2.09 Å (4 O)", "from_the_defect_Å": 3.35, "in_the_perfect_film": "Ga at 1.91 Å (5 O), Zn at 2.00 Å (4 O), In at 2.08 Å (5 O), Zn at 2.27 Å (5 O)", "moved_from_there_Å": 0.31, "in_the_perfect_film_in_r²SCAN": {"C_Q_MHz": 3.57, "η": 0.24}, "C_Q_MHz": {"r²SCAN": 5.1, "LAK": 4.74, "HSE06": 5.33}, "η": {"r²SCAN": 0.46, "LAK": 0.44, "HSE06": 0.49}}, {"nucleus": "¹¹⁵In of atom 17", "is": "a metal with a share of the trapped electrons", "neighbours": "O at 2.09, 2.15, 2.32 and 2.36 Å; nearest metal Ga at 2.67 Å", "from_the_defect_Å": 1.62, "in_the_perfect_film": "O at 2.08, 2.12, 2.16, 2.19 and 2.27 Å; nearest metal Ga at 2.99 Å", "moved_from_there_Å": 0.56, "s_electrons_gained_in_r²SCAN": 0.11, "in_the_perfect_film_in_r²SCAN": {"C_Q_MHz": -111, "η": 0.96}, "C_Q_MHz": {"r²SCAN": 239, "LAK": 245, "HSE06": 256}, "η": {"r²SCAN": 0.87, "LAK": 0.94, "HSE06": 0.91}}, {"nucleus": "⁷¹Ga of atom 53", "is": "a metal with a share of the trapped electrons", "neighbours": "O at 1.88, 1.88 and 1.89 Å; nearest metal In at 2.67 Å", "from_the_defect_Å": 1.57, "in_the_perfect_film": "O at 1.84, 1.86, 1.88, 1.98 and 2.22 Å; nearest metal Ga at 2.86 Å", "moved_from_there_Å": 0.4, "s_electrons_gained_in_r²SCAN": 0.1, "in_the_perfect_film_in_r²SCAN": {"C_Q_MHz": 18.0, "η": 0.26}, "C_Q_MHz": {"r²SCAN": 7.0, "LAK": 7.1, "HSE06": 7.2}, "η": {"r²SCAN": 0.39, "LAK": 0.56, "HSE06": 0.37}}], "other_atoms_within_4_Å": {"columns": "the atom (and its neighbours), its distance from the defect in Å, C_Q in MHz in the perfect film in r²SCAN, the same here in r²SCAN, LAK and HSE06, and η here in r²SCAN", "rows": ["Zn 71 (3 O, was 4 O) 1.91 18.4 32.8 32.5 32.7 0.29", "O 120 (In2GaZn, was InGaZn) 2.54 4.58 2.64 2.58 2.76 0.39", "O 152 (InGa2) 2.69 4.97 5.36 4.98 5.59 0.01", "O 158 (Ga2Zn) 2.77 5.04 5.03 4.69 5.23 0.32", "O 148 (InGaZn) 2.90 4.64 5.12 4.68 5.36 0.30", "O 95 (InGa2) 2.92 5.58 5.25 4.85 5.45 0.69", "O 100 (InGa2) 3.03 5.52 5.32 4.96 5.56 0.29", "O 91 (Zn3) 3.12 3.33 3.96 3.64 4.11 0.17", "O 166 (InGaZn2) 3.16 2.32 2.13 1.90 2.28 0.49", "O 150 (In2Zn2) 3.17 -2.45 -2.60 -2.56 -2.66 0.77", "Ga 19 (4 O) 3.19 21.4 20.0 20.1 20.8 0.32", "Ga 21 (4 O) 3.24 12.5 15.3 15.5 15.5 0.66", "O 136 (InGa2) 3.26 5.25 5.61 5.23 5.86 0.31", "Zn 66 (4 O) 3.47 15.7 18.2 18.7 18.7 0.56", "In 9 (5 O) 3.48 288 246 243 259 0.94", "O 147 (GaZn2) 3.49 4.38 4.15 3.89 4.30 0.58", "Zn 70 (4 O, was 5 O) 3.51 23.1 25.6 26.1 26.0 0.94"]}, "run_times": ["r²SCAN ground state, with core levels and field gradients, in VASP, 2 runs (170 to 171 atoms): 635 to 829 s each on 16 vCPUs (AMD EPYC, Intel Xeon).", "LAK ground state, with core levels and field gradients, in VASP (170 atoms): 1,178 s on 16 vCPUs (AMD EPYC).", "HSE06 ground state, with core levels and field gradients, in VASP (170 atoms): 4,076 s on 16 vCPUs (AMD EPYC)."]}